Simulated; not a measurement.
{"material": "amorphous Zr₇₁Si₁₅Ti₁₄ oxide", "family": "amorphous high-κ oxides", "design": {"base": "Zr", "second": "Si", "second_percent": 15, "third": "Ti", "third_percent": 14, "fourth": null, "fourth_percent": 0, "nitrogen": 0}, "nominal_atomic_percent": {"O": 66.67, "Si": 5.0, "Ti": 4.67, "Zr": 23.67}, "method": "One cell of this glass, which learned potentials quenched from the melt and DFT then relaxed. One cell's values scatter about the glass's. Springs kept the hot anions from pairing. So fast a quench leaves more disorder than a real glass has, and the composition may really crystallise or unmix. VASP then calculated the cells in r²SCAN+rVV10 at one k-point, without spin. A cell counts as relaxed if no force is over 0.15 eV/Å. A learned potential proposes how the ions follow a strain or a field, and directions in which it slides are pinned. That can leave one cell's modulus a fifth too high. The moduli are Voigt's averages, an upper bound. Neighbours are counted within 1.32 times the cation's usual distance to its three nearest anions, and their means are over the cations. The mean bond length averages each kind of bond's median. The formation energy is from the elements' crystals and molecules, whose runs had their own cutoff and k-meshes, with no correction. The electrons' responses are plain r²SCAN's. The spectrum is of independent electrons on a finer mesh, with the empty bands raised by HSE06's shift. Tauc's line is fitted where α is 30,000 to 200,000 per cm, and no gap is given where it ends well below the cells' lowest transitions. The index is at 633 nm, from ε∞ in a finite field, with that spectrum's dispersion.", "check_against_measurements": {"summary": "Against measurements on dense films and bulk glasses of oxides and oxynitrides, this method's mean error, and its root-mean-square error in a change, were: density 1% low and 5% (45 cases); Young's modulus 18% low and 21% (29 cases); index 1% high and 3% (34 cases); dielectric constant κ 3% low and 37% (76 cases); Tauc gap 13% low and 23% (31 cases, and 1 with no value). Over amorphous materials of all sorts, they were 1% high and 2% for 50 bond lengths, and 1% high and 13% for 53 coordination numbers. No formation energy or thermal conductivity was compared.", "properties": {"density": {"bar": "met", "least_change_taken_as_resolved": "12%"}, "Young's modulus": {"bar": "missed, with an error in a change of 21% (23% among films), against a bar of 11% and 64% for predicting no change", "least_change_taken_as_resolved": "26%"}, "refractive index": {"bar": "missed, with an error in a change of 4.1% among films, against a bar of 3.5% and 19% for predicting no change", "least_change_taken_as_resolved": "7%"}, "dielectric constant κ": {"bar": "missed, with an error in a change of 37% (45% among films), against a bar of 15% and 90% for predicting no change", "least_change_taken_as_resolved": "57%"}, "Tauc gap": {"bar": "missed, with an error in a change of 23%, against a bar of 9% and 39% for predicting no change", "least_change_taken_as_resolved": "26%"}, "mean bond length": {"bar": "missed, with an error in a change of 2.7% among films, against a bar of 2% and 22% for predicting no change", "least_change_taken_as_resolved": "4%"}, "mean coordination number": {"bar": "missed, with an error in a change of 13% (15% among films), against a bar of 10% and 69% for predicting no change", "least_change_taken_as_resolved": "17%"}}}, "known_limit": "In the comparison with measurements, five of nine films with much La or Zr had a calculated κ of 1.6 to 1.8 times the measured one, though two of LaLuO₃ had a third too little. So a rise in κ that comes from adding either may not be real.", "atoms_in_the_cell": {"O": 66, "Si": 5, "Ti": 4, "Zr": 24}, "density_g_per_cm3": 4.818, "youngs_modulus_gpa": 106.31, "mean_coordination": 5.939, "mean_bond_length_angstrom": 2.058, "formation_energy_ev_per_atom": -3.495, "bulk_modulus_gpa": 79.749, "shear_modulus_gpa": 41.598, "failures": [], "structure_from_the_learned_potential": {"cubic_cell_side_angstrom": 10.735, "positions_angstrom": {"O": [[9.454, 8.633, 8.969], [8.808, 1.539, 2.871], [9.012, 8.963, 5.415], [4.18, 1.732, 9.827], [5.032, 8.258, 1.881], [0.448, 2.917, 9.518], [8.024, 6.076, 8.426], [10.192, 0.312, 0.728], [6.602, 2.319, 0.025], [3.007, 3.377, 7.635], [8.901, 6.042, 5.891], [0.389, 2.838, 5.843], [9.752, 7.902, 1.186], [6.035, 6.378, 3.177], [0.713, 0.157, 2.995], [6.814, 7.719, 5.432], [4.453, 9.692, 4.124], [1.393, 8.812, 10.733], [3.848, 2.553, 2.045], [0.312, 8.21, 3.649], [2.572, 9.13, 6.443], [8.874, 1.052, 9.631], [6.202, 5.195, 5.92], [2.929, 7.543, 4.421], [7.362, 7.91, 10.462], [5.118, 5.515, 8.222], [0.803, 5.914, 4.796], [3.554, 9.863, 9.351], [9.403, 3.244, 0.819], [0.493, 10.632, 5.513], [7.061, 9.2, 3.478], [0.303, 7.822, 6.57], [8.627, 3.009, 7.557], [3.757, 2.897, 5.118], [8.251, 5.9, 1.043], [5.92, 2.851, 8.152], [6.118, 1.101, 3.253], [3.329, 5.303, 5.935], [6.508, 10.353, 5.804], [1.914, 0.888, 0.114], [6.246, 2.369, 5.621], [2.26, 8.85, 2.366], [0.542, 0.154, 8.418], [2.885, 0.781, 3.913], [4.632, 7.208, 10.19], [4.554, 7.653, 6.455], [6.281, 8.661, 8.145], [10.719, 5.52, 9.974], [8.639, 1.28, 5.385], [6.833, 3.773, 3.221], [8.795, 3.756, 4.698], [1.68, 3.555, 1.015], [4.049, 10.503, 0.977], [2.697, 6.581, 8.451], [3.306, 4.771, 10.035], [2.806, 6.509, 1.28], [10.734, 5.623, 2.022], [6.28, 0.495, 8.792], [0.779, 5.074, 7.162], [5.412, 5.012, 0.822], [1.002, 2.794, 3.46], [7.191, 10.434, 0.692], [4.228, 0.582, 6.716], [2.751, 4.909, 3.282], [8.841, 6.724, 3.491], [8.487, 10.439, 7.559]], "Si": [[4.003, 6.028, 9.272], [3.399, 0.432, 10.343], [7.439, 9.231, 5.07], [9.385, 6.551, 1.998], [5.752, 1.924, 9.467]], "Ti": [[0.057, 4.252, 0.58], [10.093, 7.256, 5.066], [0.035, 1.117, 9.785], [7.51, 2.324, 4.005]], "Zr": [[4.772, 3.822, 6.679], [5.002, 7.765, 4.291], [2.095, 1.72, 2.162], [8.302, 1.566, 0.814], [4.727, 1.027, 4.852], [4.413, 9.555, 7.458], [6.504, 6.77, 7.318], [1.703, 4.284, 8.723], [3.238, 8.41, 0.546], [9.711, 4.189, 6.499], [3.608, 4.424, 1.43], [9.097, 6.877, 9.836], [0.336, 9.424, 1.545], [7.651, 9.702, 9.395], [7.452, 5.344, 4.334], [1.725, 6.674, 2.98], [2.088, 9.707, 4.38], [6.224, 6.711, 1.066], [10.422, 1.446, 4.401], [2.006, 3.956, 5.052], [7.478, 1.453, 7.102], [2.323, 6.986, 6.452], [10.295, 9.704, 7.125], [5.849, 10.177, 2.144]]}}, "structure_relaxed_by_dft": {"cubic_cell_side_angstrom": 10.723, "positions_angstrom": {"O": [[9.461, 8.615, 8.931], [8.824, 1.559, 2.876], [8.995, 8.957, 5.451], [4.123, 1.709, 9.806], [5.053, 8.258, 1.82], [0.469, 2.952, 9.522], [8.06, 6.031, 8.395], [10.084, 0.253, 0.698], [6.545, 2.32, 0.033], [2.96, 3.424, 7.533], [8.762, 6.107, 5.89], [0.366, 2.894, 5.856], [9.748, 7.858, 1.154], [5.985, 6.37, 3.158], [0.719, 0.16, 2.985], [6.747, 7.82, 5.355], [4.609, 9.567, 4.146], [1.378, 8.794, 0.007], [3.897, 2.561, 2.077], [0.26, 8.211, 3.629], [2.533, 9.106, 6.515], [8.84, 1.16, 9.604], [6.125, 5.259, 5.817], [2.793, 7.556, 4.485], [7.381, 7.883, 10.42], [5.188, 5.517, 8.197], [0.685, 5.87, 4.783], [3.539, 9.817, 9.412], [9.434, 3.194, 0.832], [0.482, 10.636, 5.513], [7.315, 9.34, 3.367], [0.286, 7.818, 6.534], [8.598, 3.079, 7.519], [3.77, 2.845, 5.107], [8.247, 5.852, 1.015], [5.871, 2.834, 8.136], [6.11, 1.109, 3.245], [3.331, 5.324, 5.886], [6.591, 10.456, 5.728], [1.861, 0.875, 0.15], [6.243, 2.407, 5.611], [2.246, 8.808, 2.384], [0.499, 0.204, 8.421], [2.956, 0.658, 3.912], [4.644, 7.189, 10.187], [4.523, 7.599, 6.488], [6.288, 8.635, 8.105], [0.022, 5.525, 9.989], [8.654, 1.336, 5.39], [6.852, 3.747, 3.155], [8.786, 3.793, 4.686], [1.704, 3.516, 1.051], [3.99, 10.537, 1.049], [2.729, 6.536, 8.474], [3.363, 4.714, 10.011], [2.767, 6.477, 1.27], [0.004, 5.587, 2.026], [6.261, 0.489, 8.795], [0.775, 5.175, 7.195], [5.418, 5.001, 0.809], [1.11, 2.745, 3.504], [7.152, 10.422, 0.643], [4.265, 0.526, 6.746], [2.766, 4.935, 3.306], [8.817, 6.702, 3.458], [8.488, 10.467, 7.578]], "Si": [[4.068, 5.989, 9.262], [3.356, 0.419, 10.374], [7.456, 9.287, 4.988], [9.377, 6.511, 1.969], [5.701, 1.91, 9.458]], "Ti": [[0.092, 4.206, 0.57], [10.038, 7.258, 5.04], [10.719, 1.155, 9.797], [7.501, 2.311, 3.995]], "Zr": [[4.788, 3.833, 6.637], [4.879, 7.62, 4.381], [2.178, 1.663, 2.187], [8.248, 1.563, 0.818], [4.773, 0.968, 4.879], [4.352, 9.494, 7.509], [6.583, 6.773, 7.243], [1.723, 4.317, 8.721], [3.227, 8.379, 0.57], [9.687, 4.273, 6.49], [3.619, 4.413, 1.444], [9.118, 6.854, 9.8], [0.302, 9.41, 1.539], [7.634, 9.685, 9.374], [7.421, 5.331, 4.262], [1.681, 6.642, 2.978], [2.012, 9.664, 4.404], [6.229, 6.704, 1.036], [10.413, 1.475, 4.394], [2.03, 3.919, 5.074], [7.478, 1.48, 7.108], [2.264, 6.945, 6.507], [10.276, 9.691, 7.141], [5.881, 10.121, 2.167]]}}, "run_times": ["melt and quench on the learned potential PET-MAD-S 1.6 (with VASP's single points, to correct its pressure), 6 runs (99 to 102 atoms): 4,542 to 6,362 s each on 4 vCPUs (AMD EPYC, Intel Xeon).", "r²SCAN+rVV10 relaxation in VASP, 6 runs (99 to 102 atoms): 411 to 1,096 s each on 16 vCPUs (AMD EPYC, Intel Xeon).", "r²SCAN response to a field in VASP, 4 runs (99 to 102 atoms): 910 to 2,639 s each on 16 vCPUs (AMD EPYC, Intel Xeon).", "r²SCAN+rVV10 force constants in VASP, 4 runs (99 to 102 atoms): 492 to 772 s each on 16 vCPUs (AMD EPYC, Intel Xeon).", "r²SCAN+rVV10 elastic constants in VASP, 5 runs (99 to 102 atoms): 675 to 1,701 s each on 16 vCPUs (AMD EPYC, Intel Xeon).", "HSE06 levels in VASP, 4 runs (99 to 102 atoms): 115 to 286 s each on 16 vCPUs (AMD EPYC, Intel Xeon).", "r²SCAN optical spectrum in VASP, 4 runs (99 to 102 atoms): 629 to 1,255 s each on 16 vCPUs (AMD EPYC, Intel Xeon).", "r²SCAN+rVV10 elastic constants in VASP, with no result: 1,031 s on 16 vCPUs (Intel Xeon)."]}